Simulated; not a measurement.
{"formula": "CoRh2Ir2", "space_group": "Immm", "property": "Bader charges", "method": {"name": "r²SCAN, with Bader's analysis of the density", "program": "our DFT code", "known_error": "In our tests on over 100 crystals, our DFT code's and VASP's mean charges of an element differed by 0.01 e in the median, and by about 0.3 e at most, in perchlorates, where our DFT code's match a calculation with all the electrons."}, "notes": ["A Bader charge is not an oxidation state: in a salt it's usually smaller, and in an alloy it also counts how the atoms share the space.", "Our own script averages the atoms' charges, and gives any maximum of the density on a bond between two like atoms of a non-metal or metalloid to those atoms.", "Electrons between the atoms, as in an electride, count as an atom's unless the density has a maximum there.", "The values leave out spin–orbit coupling.", "The remaining notes are on the crystal's structure and ground state.", "r²SCAN puts the magnetic metals Cr, Fe and Co too low in energy beside many of their compounds, so one that has been made can seem unstable, most of all where that element is among its competing phases.", "r²SCAN can give a metal moments that are too large, or that the real one lacks, and can choose the wrong order."], "values": {"mean_charges_e": {"Co": 0.49, "Rh": 0.02, "Ir": -0.26}, "mean_basin_volumes_Å3": {"Co": 9.6, "Rh": 13.3, "Ir": 15.4}}, "structure": {"cell": {"a": 2.68, "b": 3.749, "c": 13.348}, "sites": [["Co", "2a", 0, 0, 0], ["Rh", "4i", 0, 0, 0.1976], ["Ir", "4i", 0, 0, 0.4036]], "relaxed_in": "r²SCAN", "starting_structure": "a calculated one from the Alexandria database"}, "ground_state": {"method": "r²SCAN", "program": "our DFT code", "energy_above_hull_meV_per_atom": 43, "magnetic_order": "antiferromagnetic"}, "run_times": {"this_property": ["Our DFT code, r²SCAN single point with Bader charges (10 atoms, 640 k-points, spin-polarised): 39 s on 16 vCPUs (AMD EPYC)."]}}